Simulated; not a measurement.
{"material": "SrNi2Ge", "structure_type": "space group P6_3/mmc", "space_group": "P6_3/mmc (194)", "method": "Plane-wave PAW DFT, on a perfect, fully ordered crystal. r²SCAN, PBEsol and RPBE each relaxed it at 0 K within its space group, and searched its primitive cell for a lower electronic or magnetic state. Each keeps its own lattice. The main method is r²SCAN, whose lattice and moments any further method takes, with no such search. Spin–orbit coupling is left out unless it's named. Each film or square line is a flawless single crystal at 295 K, with the bulk's bands, and with walls that are assumed to scatter every electron diffusely. Grain boundaries, liners, surface states and confinement are left out, so the narrowest widths only show that model's limit. It's solved in the relaxation-time approximation, in which each state takes the transport time of the nearest patch of the Fermi surface in the bulk's full Boltzmann solution for scattering by phonons. A mean is over 192 evenly spread orientations, as for long grains in series.", "lab_check": "This model passed its lab check on elemental metals' films. With diffuse faces the main method differed from 16 measured rises in resistivity of thin single-crystal films, of 6 elemental metals and nearly all from one laboratory, by 39% on average (12 too low), where our limit for passing is 50%, and gave about half of the one magnet's. It differed from 12 less certain values by a factor of 1.5 on average. An earlier study of this model missed a stricter limit on more films. Lines are unchecked. No compound has a firm check.", "conventional_cell_by_method": {"r²SCAN": {"a_A": 4.0962, "c_A": 10.4714}, "PBEsol": {"a_A": 4.0782, "c_A": 10.355}, "RPBE": {"a_A": 4.1803, "c_A": 10.6895}}, "primitive_cell_in_r²SCAN": {"vectors_A": [[4.0962, 0.0, 0.0], [-2.0481, 3.5474, 0.0], [0.0, 0.0, 10.4714]], "fractional_sites": [["Sr", 0.3333, 0.6667, 0.25], ["Sr", 0.6667, 0.3333, 0.75], ["Ni", 0.3333, 0.6667, 0.5324], ["Ni", 0.6667, 0.3333, 0.0324], ["Ni", 0.6667, 0.3333, 0.4676], ["Ni", 0.3333, 0.6667, 0.9676], ["Ge", 0.0, 0.0, 0.0], ["Ge", 0.0, 0.0, 0.5]]}, "largest_difference_from_a_fuller_solution_on_the_Cartesian_axes_at_5_to_20_nm_percent": {"r²SCAN": 16.0, "PBEsol": 16.0, "RPBE": 18.0, "r²SCAN with spin–orbit coupling": 15.0}, "widths_nm": [2, 3, 4, 5, 7, 10, 15, 20, 30, 50], "mean_resistivity_uohm_cm": {"r²SCAN": {"bulk": 36.3, "film": [146.0, 113.0, 95.0, 83.9, 70.6, 60.2, 51.9, 47.7, 43.5, 40.4], "line": [305.0, 214.0, 168.0, 141.0, 110.0, 86.1, 68.2, 59.4, 50.9, 44.5]}, "PBEsol": {"bulk": 31.4, "film": [121.0, 94.1, 79.6, 70.4, 59.5, 51.0, 44.2, 40.7, 37.3, 34.7], "line": [249.0, 175.0, 138.0, 116.0, 90.9, 72.0, 57.4, 50.2, 43.3, 38.1]}, "RPBE": {"bulk": 34.0, "film": [128.0, 99.0, 83.8, 74.3, 63.0, 54.2, 47.1, 43.5, 40.0, 37.4], "line": [259.0, 183.0, 144.0, 121.0, 95.2, 75.7, 60.6, 53.3, 46.2, 40.9]}, "r²SCAN with spin–orbit coupling": {"bulk": 37.6, "film": [148.0, 114.0, 96.5, 85.3, 72.0, 61.6, 53.2, 49.0, 44.8, 41.7], "line": [305.0, 215.0, 169.0, 142.0, 111.0, 87.4, 69.5, 60.7, 52.2, 45.8]}}, "least_and_most_of_the_orientations_tried_in_r²SCAN_uohm_cm": {"film": {"5 nm": [10.1, 251.0], "10 nm": [9.01, 172.0], "20 nm": [8.39, 131.0]}, "line": {"5 nm": [16.9, 445.0], "10 nm": [12.5, 260.0], "20 nm": [10.1, 169.0]}}, "by_top_face_in_r²SCAN_uohm_cm": {"(0001), with the current along [11-20]": {"film": {"5 nm": 10.1, "10 nm": 9.01, "20 nm": 8.39}, "line": {"5 nm": 19.1, "10 nm": 13.3, "20 nm": 10.4}}, "(0001), with the current at right angles to [11-20]": {"film": {"5 nm": 10.1, "10 nm": 9.01, "20 nm": 8.39}, "line": {"5 nm": 16.9, "10 nm": 12.5, "20 nm": 10.1}}, "(10-10), with the current along [-12-10]": {"film": {"5 nm": 16.3, "10 nm": 12.0, "20 nm": 9.79}, "line": {"5 nm": 19.1, "10 nm": 13.3, "20 nm": 10.4}}, "(10-10), with the current at right angles to [-12-10]": {"film": {"5 nm": 238.0, "10 nm": 168.0, "20 nm": 129.0}, "line": {"5 nm": 445.0, "10 nm": 260.0, "20 nm": 169.0}}, "(11-20), with the current along [1-100]": {"film": {"5 nm": 14.8, "10 nm": 11.5, "20 nm": 9.6}, "line": {"5 nm": 16.9, "10 nm": 12.5, "20 nm": 10.1}}, "(11-20), with the current at right angles to [1-100]": {"film": {"5 nm": 251.0, "10 nm": 172.0, "20 nm": 131.0}, "line": {"5 nm": 445.0, "10 nm": 260.0, "20 nm": 169.0}}, "(10-11), with the current along [-12-10]": {"film": {"5 nm": 15.9, "10 nm": 11.8, "20 nm": 9.69}, "line": {"5 nm": 19.4, "10 nm": 13.5, "20 nm": 10.5}}, "(10-11), with the current at right angles to [-12-10]": {"film": {"5 nm": 209.0, "10 nm": 148.0, "20 nm": 115.0}, "line": {"5 nm": 391.0, "10 nm": 229.0, "20 nm": 151.0}}}, "mean_resistivity_of_a_10_nm_line": {"range_across_methods_as_percent_of_their_mean": 19.0, "over_copper's_in_the_same_functional": {"r²SCAN": 10.6, "PBEsol": 8.97, "RPBE": 8.72, "r²SCAN with spin–orbit coupling": 10.8}}, "mean_resistivity_of_a_5_nm_line": {"range_across_methods_as_percent_of_their_mean": 20.0, "over_copper's_in_the_same_functional": {"r²SCAN": 9.7, "PBEsol": 8.1, "RPBE": 7.87, "r²SCAN with spin–orbit coupling": 9.78}}, "run_times": ["r²SCAN relaxation of the crystal, with a search for lower electronic states, in the DFT code (8 atoms): 91 s on 32 vCPUs (AMD EPYC).", "PBEsol relaxation of the crystal, with a search for lower electronic states, in the DFT code (8 atoms): 40 s on 32 vCPUs (AMD EPYC).", "RPBE relaxation of the crystal, with a search for lower electronic states, in the DFT code (8 atoms): 80 s on 32 vCPUs (Intel Xeon).", "r²SCAN phonons and phonon-limited resistivity, in the DFT code (8 atoms): 1,380 s on 32 vCPUs (Intel Xeon).", "PBEsol phonons and phonon-limited resistivity, in the DFT code (8 atoms): 1,025 s on 32 vCPUs (Intel Xeon).", "RPBE phonons and phonon-limited resistivity, in the DFT code (8 atoms): 1,094 s on 32 vCPUs (Intel Xeon).", "r²SCAN with spin–orbit coupling phonons and phonon-limited resistivity, in the DFT code (8 atoms): 13,639 s on 32 vCPUs (Intel Xeon)."]}